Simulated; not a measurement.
{"material": "amorphous Ta₀.₇Y₀.₃O₂.₂ on SiGe", "family": "amorphous insulators on silicon, germanium and other cubic channels", "design": {"channel": "SiGe", "host": "Ta", "guest": "Y", "share": 0.3, "nitrogen": 0}, "what": "one periodic stack of amorphous Ta₀.₇Y₀.₃O₂.₂ and SiGe(001), with two interfaces", "formula": "Ta25Y11Ge44O95Si44", "method": "A stack is periodic, with two abrupt interfaces on SiGe(001), and has no native oxide, interlayer, hydrogen or fixed charge. The insulator has just enough extra anions to take the electrons of the faces' cut bonds. The channel is an unstrained, ordered cell of eight atoms, and not a random alloy. The insulator was melted and quenched between the faces by the learned potential PET-MAD, with every mass set to 25 u, under restraints that keep the channel whole, its back bonds free of anions, the anions apart and the film unpolarised. Then r²SCAN relaxed it for up to about eight steps at one k-point, with the channel's inner planes held, and lined up the two sides by the potentials at their atoms. The insulator's edges are medians over 6 cells of the glass alone, which PET-MAD quenched and r²SCAN relaxed. They are from PBE0 with 1/ε∞ of exact exchange, in one snapshot of PET-MAD's zero-point and 300 K vibrations. The channel's edges are HSE06's at r²SCAN's lattice, with the valence edge raised as spin–orbit coupling raises r²SCAN's. The code is our DFT code, but for the channel's lattice and spin–orbit shift and the glass's ε∞, which are VASP's.", "check_against_measurements": {"summary": "This method failed its check, against internal photoemission from one group on 12 channels and photoemission from seven groups on silicon. Between channels, a change in the insulator's conduction edge over the channel's valence edge was 0.68 eV off (root mean square), where 0.5 was allowed and predicting no change gives 0.70. A change of insulator was 0.69 eV off for electrons, against 0.64, and 0.87 for holes, against 0.92. Without silica, both were about twice as far off as predicting no change. Against internal photoemission, the conduction edges of insulators other than silica lay 0.5 eV too low on silicon, on average, and 0.5 eV too high on germanium. Barriers for holes were 0.7 eV too high on average, and Al₂O₃'s and HfO₂'s on silicon 0.9 to 2.3 eV too high. Nine of the alloy channels weren't compared, SiGe among them. The channel's gap, which the barrier for electrons subtracts, is unchecked, as are the density, the permittivity and the bonds.", "properties": {}}, "caveats": ["The potential feels no long-range field, and it sets where the ions near the interface end up, and so the interface's dipole. Melting eight pairs again in r²SCAN moved their mean barriers by up to 0.7 eV, and the standard errors leave that out.", "A stack has a gap if r²SCAN gives it over 0.3 eV at its one k-point. The others are averaged in, and the mean is unsound if they are the majority.", "By our own rule, a cell is partly crystallised if its cations' strongest Bragg peak is over half a perfect crystal's. Glassy ones have 0.15 to 0.4 of it, and some lie between.", "The hybrid's gaps of these glasses can miss those of real films by about 2 eV either way. Silica's is 9.9 eV against a measured 8.9 (Afanas'ev and Stesmans, 2000)."], "this_stack": {"electron_barrier_ev": 1.31, "hole_barrier_ev": 3.661, "r2scan_gap_at_one_k_point_ev": 0.926}, "mean_of_all_stacks": {"electron_barrier_ev": 1.37, "hole_barrier_ev": 3.604, "percent_with_a_gap": 100.0}, "partly_crystallised": false, "strongest_bragg_peak_of_the_cations": 0.291, "mean_atom_of_the_channel_faces": {"bonds_to_insulator_anions": 2.062, "bonds_to_insulator_cations": 0.0, "bonds_along_the_face": 0.0, "share_with_under_four_bonds": 0.0}, "largest_force_left_ev_angstrom": 0.226, "quench_ps": 13.8, "structure_from_learned_potential": {"lattice_angstrom": [[11.106, 0.0, 0.0], [0.0, 11.106, 0.0], [0.0, 0.0, 32.463]], "sites_fractional": [["Si", 0.9741, 0.9753, 0.4287], ["Ge", 0.2853, 0.2703, 0.4191], ["Si", 0.9958, 0.4325, 0.4465], ["Ge", 0.2665, 0.7715, 0.4276], ["Si", 0.4881, 0.9679, 0.4319], ["Ge", 0.7613, 0.2779, 0.4288], ["Si", 0.4915, 0.4723, 0.4364], ["Ge", 0.7798, 0.7557, 0.4259], ["Si", 0.1176, 0.3798, 0.3877], ["Ge", 0.4004, 0.1168, 0.3843], ["Si", 0.1199, 0.8796, 0.3853], ["Ge", 0.3902, 0.6211, 0.391], ["Si", 0.6203, 0.382, 0.3851], ["Ge", 0.8773, 0.1276, 0.3878], ["Si", 0.6278, 0.8701, 0.3871], ["Ge", 0.9027, 0.6113, 0.3866], ["Si", 0.0033, 0.2495, 0.3436], ["Ge", 0.2502, 0.0048, 0.3435], ["Si", 0.0041, 0.7502, 0.3421], ["Ge", 0.2488, 0.5064, 0.3455], ["Si", 0.5093, 0.252, 0.3416], ["Ge", 0.7456, 0.0035, 0.344], ["Si", 0.5047, 0.7485, 0.344], ["Ge", 0.7515, 0.5083, 0.3437], ["Si", 0.1223, 0.125, 0.2994], ["Ge", 0.3778, 0.375, 0.2994], ["Si", 0.1223, 0.625, 0.2994], ["Ge", 0.3778, 0.875, 0.2994], ["Si", 0.6223, 0.125, 0.2994], ["Ge", 0.8778, 0.375, 0.2994], ["Si", 0.6223, 0.625, 0.2994], ["Ge", 0.8778, 0.875, 0.2994], ["Si", 0.0027, 0.0, 0.2566], ["Ge", 0.2472, 0.25, 0.2566], ["Si", 0.0027, 0.5, 0.2566], ["Ge", 0.2472, 0.75, 0.2566], ["Si", 0.5027, 0.0, 0.2566], ["Ge", 0.7472, 0.25, 0.2566], ["Si", 0.5027, 0.5, 0.2566], ["Ge", 0.7472, 0.75, 0.2566], ["Si", 0.1223, 0.375, 0.2138], ["Ge", 0.3778, 0.125, 0.2138], ["Si", 0.1223, 0.875, 0.2138], ["Ge", 0.3778, 0.625, 0.2138], ["Si", 0.6223, 0.375, 0.2138], ["Ge", 0.8778, 0.125, 0.2138], ["Si", 0.6223, 0.875, 0.2138], ["Ge", 0.8778, 0.625, 0.2138], ["Si", 0.0027, 0.25, 0.1711], ["Ge", 0.2472, 0.0, 0.1711], ["Si", 0.0027, 0.75, 0.1711], ["Ge", 0.2472, 0.5, 0.1711], ["Si", 0.5027, 0.25, 0.1711], ["Ge", 0.7472, 0.0, 0.1711], ["Si", 0.5027, 0.75, 0.1711], ["Ge", 0.7472, 0.5, 0.1711], ["Si", 0.1223, 0.125, 0.1283], ["Ge", 0.3778, 0.375, 0.1283], ["Si", 0.1223, 0.625, 0.1283], ["Ge", 0.3778, 0.875, 0.1283], ["Si", 0.6223, 0.125, 0.1283], ["Ge", 0.8778, 0.375, 0.1283], ["Si", 0.6223, 0.625, 0.1283], ["Ge", 0.8778, 0.875, 0.1283], ["Si", 0.9986, 0.0053, 0.0875], ["Ge", 0.2515, 0.2411, 0.0851], ["Si", 0.9985, 0.5011, 0.0838], ["Ge", 0.2449, 0.7503, 0.0849], ["Si", 0.5027, 0.999, 0.0841], ["Ge", 0.7442, 0.2527, 0.0848], ["Si", 0.4959, 0.5091, 0.0874], ["Ge", 0.7497, 0.7458, 0.0844], ["Si", 0.1182, 0.365, 0.0458], ["Ge", 0.379, 0.1155, 0.038], ["Si", 0.1035, 0.8701, 0.0461], ["Ge", 0.3868, 0.6393, 0.0416], ["Si", 0.602, 0.3747, 0.0468], ["Ge", 0.8847, 0.1337, 0.0439], ["Si", 0.6268, 0.8761, 0.0426], ["Ge", 0.8716, 0.6189, 0.0369], ["Si", 0.0366, 0.2178, 0.0], ["Ge", 0.2269, 0.9845, 0.0001], ["Si", 0.9552, 0.7905, 0.0002], ["Ge", 0.2583, 0.4876, 0.0106], ["Si", 0.4628, 0.284, 0.0002], ["Ge", 0.757, 0.0089, 0.0021], ["Si", 0.5388, 0.7372, 0.9962], ["Ge", 0.7143, 0.494, 0.9993], ["O", 0.1876, 0.5603, 0.9674], ["O", 0.8283, 0.1984, 0.9011], ["Ta", 0.748, 0.4859, 0.8489], ["O", 0.9496, 0.1698, 0.6544], ["Ta", 0.6697, 0.4405, 0.6191], ["Ta", 0.5627, 0.6722, 0.7963], ["O", 0.3381, 0.0272, 0.8909], ["O", 0.0994, 0.1143, 0.8941], ["O", 0.2115, 0.6135, 0.7579], ["O", 0.7121, 0.2415, 0.478], ["Ta", 0.1005, 0.1764, 0.4929], ["Y", 0.0319, 0.8852, 0.76], ["O", 0.0295, 0.3225, 0.4804], ["Ta", 0.9793, 0.6, 0.7735], ["O", 0.2306, 0.251, 0.8207], ["O", 0.8436, 0.8637, 0.7525], ["Ta", 0.4794, 0.7117, 0.6447], ["O", 0.3428, 0.6934, 0.9178], ["O", 0.1104, 0.37, 0.8977], ["Ta", 0.274, 0.5766, 0.7086], ["O", 0.857, 0.5517, 0.8841], ["O", 0.7123, 0.482, 0.563], ["Y", 0.9342, 0.6021, 0.6763], ["O", 0.9194, 0.4891, 0.7349], ["O", 0.3545, 0.376, 0.9894], ["O", 0.839, 0.7575, 0.6481], ["O", 0.0104, 0.7114, 0.7287], ["O", 0.8536, 0.4107, 0.4405], ["O", 0.4069, 0.7103, 0.8035], ["Ta", 0.1757, 0.5634, 0.6064], ["Ta", 0.5267, 0.2043, 0.6118], ["O", 0.3891, 0.0725, 0.8055], ["O", 0.1573, 0.5239, 0.5472], ["O", 0.5639, 0.1645, 0.8854], ["O", 0.0293, 0.5531, 0.4734], ["O", 0.6184, 0.0513, 0.8117], ["O", 0.3826, 0.2736, 0.6422], ["O", 0.8541, 0.9642, 0.6776], ["Ta", 0.353, 0.8109, 0.5563], ["O", 0.1674, 0.4047, 0.6168], ["O", 0.0521, 0.7424, 0.8086], ["O", 0.7082, 0.1024, 0.962], ["Ta", 0.8964, 0.2502, 0.7826], ["O", 0.6754, 0.9927, 0.7268], ["Ta", 0.4861, 0.0529, 0.8533], ["O", 0.402, 0.6842, 0.6979], ["O", 0.7014, 0.266, 0.6232], ["O", 0.2893, 0.4872, 0.8482], ["O", 0.1291, 0.1093, 0.9877], ["O", 0.5205, 0.8955, 0.8752], ["O", 0.807, 0.2598, 0.732], ["O", 0.6244, 0.6055, 0.8458], ["O", 0.5853, 0.6062, 0.6209], ["O", 0.7187, 0.7089, 0.4722], ["O", 0.0467, 0.2545, 0.7608], ["Y", 0.7611, 0.1443, 0.6803], ["Y", 0.2337, 0.662, 0.8273], ["Ta", 0.7494, 0.9454, 0.7936], ["O", 0.5329, 0.0204, 0.4763], ["O", 0.5929, 0.814, 0.6718], ["O", 0.9852, 0.2731, 0.9582], ["Y", 0.2088, 0.1455, 0.7656], ["O", 0.6733, 0.3743, 0.8824], ["Ta", 0.0226, 0.0252, 0.658], ["O", 0.2474, 0.8832, 0.953], ["O", 0.357, 0.1692, 0.7224], ["O", 0.554, 0.1483, 0.6679], ["O", 0.0243, 0.0375, 0.472], ["O", 0.2043, 0.7361, 0.5642], ["O", 0.8432, 0.623, 0.8064], ["Ta", 0.9077, 0.7761, 0.5925], ["O", 0.4233, 0.8367, 0.6087], ["O", 0.2438, 0.1826, 0.4654], ["Y", 0.2247, 0.2146, 0.6047], ["O", 0.7348, 0.38, 0.9611], ["O", 0.3489, 0.9582, 0.5296], ["O", 0.856, 0.887, 0.9846], ["O", 0.3751, 0.3844, 0.4433], ["Ta", 0.1042, 0.6511, 0.5135], ["O", 0.0895, 0.0105, 0.7136], ["Y", 0.5194, 0.0856, 0.7508], ["O", 0.979, 0.7361, 0.5363], ["Y", 0.9286, 0.7313, 0.8628], ["O", 0.0284, 0.7496, 0.9595], ["O", 0.6064, 0.1321, 0.5597], ["O", 0.881, 0.8741, 0.444], ["O", 0.3954, 0.1202, 0.5838], ["O", 0.4946, 0.8258, 0.9589], ["O", 0.9759, 0.2828, 0.8405], ["Ta", 0.6764, 0.247, 0.9265], ["O", 0.1355, 0.9978, 0.8076], ["O", 0.2701, 0.835, 0.8642], ["O", 0.5645, 0.2744, 0.7393], ["O", 0.7882, 0.3854, 0.8013], ["O", 0.1711, 0.0589, 0.6349], ["O", 0.3334, 0.6128, 0.624], ["Ta", 0.1657, 0.978, 0.864], ["O", 0.4648, 0.7143, 0.5333], ["Ta", 0.9928, 0.2408, 0.8988], ["Y", 0.7131, 0.447, 0.7268], ["O", 0.9777, 0.9205, 0.6084], ["O", 0.8074, 0.8755, 0.8399], ["O", 0.4409, 0.2407, 0.5103], ["O", 0.7932, 0.4734, 0.6567], ["O", 0.0448, 0.8861, 0.8831], ["O", 0.7579, 0.7746, 0.569], ["O", 0.376, 0.8803, 0.4432], ["O", 0.1288, 0.1708, 0.5475], ["O", 0.5568, 0.4947, 0.4809], ["Ta", 0.4711, 0.0909, 0.5266], ["O", 0.2128, 0.7359, 0.4796], ["O", 0.0721, 0.4988, 0.8094], ["O", 0.621, 0.623, 0.9818], ["O", 0.0116, 0.6353, 0.6109], ["O", 0.5253, 0.3599, 0.5874], ["O", 0.76, 0.6705, 0.7144], ["Ta", 0.7494, 0.831, 0.698], ["O", 0.5751, 0.5477, 0.76], ["O", 0.8638, 0.085, 0.792], ["O", 0.5264, 0.2551, 0.9577], ["O", 0.5675, 0.4151, 0.6734], ["O", 0.3314, 0.42, 0.7154], ["O", 0.1444, 0.5793, 0.6722], ["Ta", 0.3901, 0.8575, 0.9119], ["Y", 0.6133, 0.3428, 0.5211], ["Ta", 0.1618, 0.3859, 0.8424], ["O", 0.626, 0.8212, 0.7806], ["Ta", 0.1741, 0.6939, 0.9342], ["O", 0.1079, 0.6433, 0.8864], ["Y", 0.6537, 0.655, 0.5279], ["Ta", 0.4478, 0.3022, 0.697]]}, "structure_after_r2scan": {"lattice_angstrom": [[11.106, 0.0, 0.0], [0.0, 11.106, 0.0], [0.0, 0.0, 32.463]], "sites_fractional": [["Si", 0.9751, 0.9766, 0.4274], ["Ge", 0.2883, 0.2673, 0.419], ["Si", 0.998, 0.4405, 0.439], ["Ge", 0.2701, 0.77, 0.4285], ["Si", 0.4924, 0.9668, 0.4301], ["Ge", 0.7669, 0.2785, 0.4275], ["Si", 0.4942, 0.4693, 0.4338], ["Ge", 0.7854, 0.7543, 0.4226], ["Si", 0.1251, 0.3723, 0.3856], ["Ge", 0.4029, 0.1166, 0.3843], ["Si", 0.121, 0.876, 0.3863], ["Ge", 0.3916, 0.6209, 0.3911], ["Si", 0.6236, 0.3779, 0.3843], ["Ge", 0.8798, 0.1279, 0.3868], ["Si", 0.6309, 0.8666, 0.3865], ["Ge", 0.9082, 0.609, 0.3855], ["Si", 0.004, 0.2489, 0.3423], ["Ge", 0.2508, 0.0029, 0.3438], ["Si", 0.0045, 0.7501, 0.3415], ["Ge", 0.2502, 0.5054, 0.3447], ["Si", 0.5094, 0.252, 0.3408], ["Ge", 0.7461, 0.0029, 0.3434], ["Si", 0.5044, 0.7494, 0.3433], ["Ge", 0.7527, 0.5077, 0.3432], ["Si", 0.1223, 0.125, 0.2994], ["Ge", 0.3778, 0.375, 0.2994], ["Si", 0.1223, 0.625, 0.2994], ["Ge", 0.3778, 0.875, 0.2994], ["Si", 0.6223, 0.125, 0.2994], ["Ge", 0.8778, 0.375, 0.2994], ["Si", 0.6223, 0.625, 0.2994], ["Ge", 0.8778, 0.875, 0.2994], ["Si", 0.0027, 0.0, 0.2566], ["Ge", 0.2472, 0.25, 0.2566], ["Si", 0.0027, 0.5, 0.2566], ["Ge", 0.2472, 0.75, 0.2566], ["Si", 0.5027, 0.0, 0.2566], ["Ge", 0.7472, 0.25, 0.2566], ["Si", 0.5027, 0.5, 0.2566], ["Ge", 0.7472, 0.75, 0.2566], ["Si", 0.1223, 0.375, 0.2138], ["Ge", 0.3778, 0.125, 0.2138], ["Si", 0.1223, 0.875, 0.2138], ["Ge", 0.3778, 0.625, 0.2138], ["Si", 0.6223, 0.375, 0.2138], ["Ge", 0.8778, 0.125, 0.2138], ["Si", 0.6223, 0.875, 0.2138], ["Ge", 0.8778, 0.625, 0.2138], ["Si", 0.0027, 0.25, 0.1711], ["Ge", 0.2472, 0.0, 0.1711], ["Si", 0.0027, 0.75, 0.1711], ["Ge", 0.2472, 0.5, 0.1711], ["Si", 0.5027, 0.25, 0.1711], ["Ge", 0.7472, 0.0, 0.1711], ["Si", 0.5027, 0.75, 0.1711], ["Ge", 0.7472, 0.5, 0.1711], ["Si", 0.1223, 0.125, 0.1283], ["Ge", 0.3778, 0.375, 0.1283], ["Si", 0.1223, 0.625, 0.1283], ["Ge", 0.3778, 0.875, 0.1283], ["Si", 0.6223, 0.125, 0.1283], ["Ge", 0.8778, 0.375, 0.1283], ["Si", 0.6223, 0.625, 0.1283], ["Ge", 0.8778, 0.875, 0.1283], ["Si", 0.9993, 0.0044, 0.0861], ["Ge", 0.25, 0.2427, 0.0866], ["Si", 0.9983, 0.5012, 0.0838], ["Ge", 0.2459, 0.7499, 0.0837], ["Si", 0.5058, 0.9956, 0.0839], ["Ge", 0.7462, 0.2505, 0.0847], ["Si", 0.4955, 0.5082, 0.086], ["Ge", 0.7493, 0.745, 0.083], ["Si", 0.1159, 0.3625, 0.046], ["Ge", 0.3804, 0.1195, 0.0416], ["Si", 0.1095, 0.8728, 0.0433], ["Ge", 0.3821, 0.6352, 0.0377], ["Si", 0.6053, 0.3724, 0.0464], ["Ge", 0.8825, 0.131, 0.041], ["Si", 0.6254, 0.8714, 0.0388], ["Ge", 0.8725, 0.6159, 0.0353], ["Si", 0.0326, 0.2237, 0.9979], ["Ge", 0.2313, 0.006, 0.0025], ["Si", 0.9644, 0.7833, 0.9988], ["Ge", 0.2595, 0.4726, 0.0091], ["Si", 0.4674, 0.276, 0.0018], ["Ge", 0.7634, 0.9979, 0.9982], ["Si", 0.5361, 0.7283, 0.9926], ["Ge", 0.7127, 0.4879, 0.9974], ["O", 0.1724, 0.5018, 0.9622], ["O", 0.8212, 0.2129, 0.8943], ["Ta", 0.7252, 0.4722, 0.8502], ["O", 0.955, 0.1669, 0.6519], ["Ta", 0.6512, 0.4401, 0.6165], ["Ta", 0.5544, 0.6669, 0.7953], ["O", 0.3194, 0.0248, 0.8798], ["O", 0.0743, 0.1037, 0.8859], ["O", 0.2146, 0.7003, 0.7448], ["O", 0.7218, 0.2419, 0.4775], ["Ta", 0.096, 0.1837, 0.4912], ["Y", 0.0528, 0.8484, 0.753], ["O", 0.0299, 0.3259, 0.4733], ["Ta", 0.9496, 0.5816, 0.7729], ["O", 0.2249, 0.2497, 0.8145], ["O", 0.855, 0.8696, 0.749], ["Ta", 0.4823, 0.7295, 0.638], ["O", 0.3042, 0.7008, 0.9296], ["O", 0.1181, 0.3583, 0.892], ["Ta", 0.2758, 0.6216, 0.6994], ["O", 0.8393, 0.5372, 0.884], ["O", 0.706, 0.4775, 0.5616], ["Y", 0.9173, 0.5869, 0.674], ["O", 0.8909, 0.4688, 0.7344], ["O", 0.3634, 0.3691, 0.9877], ["O", 0.8444, 0.7531, 0.6468], ["O", 0.9846, 0.6821, 0.7278], ["O", 0.8542, 0.4153, 0.4371], ["O", 0.4004, 0.7134, 0.8017], ["Ta", 0.1699, 0.5663, 0.6077], ["Ta", 0.5245, 0.192, 0.6125], ["O", 0.3848, 0.0679, 0.797], ["O", 0.1351, 0.5103, 0.5485], ["O", 0.5584, 0.1474, 0.8829], ["O", 0.0462, 0.5552, 0.4678], ["O", 0.6079, 0.0376, 0.8064], ["O", 0.3823, 0.2644, 0.6438], ["O", 0.8536, 0.963, 0.6726], ["Ta", 0.3462, 0.7976, 0.54], ["O", 0.1769, 0.4079, 0.6193], ["O", 0.0288, 0.723, 0.8059], ["O", 0.7228, 0.0897, 0.9555], ["Ta", 0.8822, 0.2463, 0.7804], ["O", 0.6708, 0.9817, 0.7245], ["Ta", 0.4765, 0.0441, 0.8483], ["O", 0.4108, 0.7266, 0.6926], ["O", 0.6926, 0.2639, 0.6223], ["O", 0.2819, 0.4891, 0.84], ["O", 0.1316, 0.1221, 0.9856], ["O", 0.501, 0.8912, 0.8733], ["O", 0.7844, 0.2484, 0.7306], ["O", 0.604, 0.5929, 0.8452], ["O", 0.5733, 0.6054, 0.6162], ["O", 0.731, 0.6996, 0.4692], ["O", 0.0308, 0.233, 0.7566], ["Y", 0.7637, 0.1414, 0.6752], ["Y", 0.2219, 0.6622, 0.8205], ["Ta", 0.7483, 0.9374, 0.7904], ["O", 0.5382, 0.0139, 0.4752], ["O", 0.6057, 0.8282, 0.6595], ["O", 0.983, 0.2717, 0.9541], ["Y", 0.1996, 0.1314, 0.7632], ["O", 0.6422, 0.3671, 0.8834], ["Ta", 0.0256, 0.0196, 0.6546], ["O", 0.2815, 0.9425, 0.9539], ["O", 0.3408, 0.1863, 0.7202], ["O", 0.5606, 0.1171, 0.6632], ["O", 0.0249, 0.0417, 0.4699], ["O", 0.2168, 0.7069, 0.5652], ["O", 0.8175, 0.6082, 0.8072], ["Ta", 0.9085, 0.7687, 0.5913], ["O", 0.4173, 0.8214, 0.5947], ["O", 0.2432, 0.1866, 0.4659], ["Y", 0.2214, 0.216, 0.6026], ["O", 0.728, 0.3699, 0.959], ["O", 0.3423, 0.9586, 0.5255], ["O", 0.8677, 0.8792, 0.9804], ["O", 0.3741, 0.3872, 0.4415], ["Ta", 0.1077, 0.639, 0.5136], ["O", 0.0911, 0.9916, 0.7089], ["Y", 0.5162, 0.0944, 0.7453], ["O", 0.9855, 0.7285, 0.535], ["Y", 0.9115, 0.7193, 0.8616], ["O", 0.0369, 0.7298, 0.9581], ["O", 0.6038, 0.1157, 0.5613], ["O", 0.8791, 0.8772, 0.4416], ["O", 0.3887, 0.1254, 0.5803], ["O", 0.4944, 0.8078, 0.9527], ["O", 0.9749, 0.2967, 0.8354], ["Ta", 0.669, 0.2357, 0.9252], ["O", 0.1329, 0.9727, 0.8036], ["O", 0.2572, 0.8179, 0.8667], ["O", 0.5421, 0.2898, 0.7353], ["O", 0.7654, 0.3722, 0.8026], ["O", 0.1731, 0.0557, 0.6315], ["O", 0.3245, 0.6169, 0.6335], ["Ta", 0.1517, 0.9644, 0.861], ["O", 0.4763, 0.7201, 0.5208], ["Ta", 0.9872, 0.2423, 0.8949], ["Y", 0.6893, 0.4367, 0.7244], ["O", 0.985, 0.9123, 0.6055], ["O", 0.8007, 0.8672, 0.8372], ["O", 0.4511, 0.2324, 0.5064], ["O", 0.7744, 0.4644, 0.6555], ["O", 0.0334, 0.8679, 0.8802], ["O", 0.7615, 0.7686, 0.5664], ["O", 0.3757, 0.8845, 0.4408], ["O", 0.1203, 0.1858, 0.5462], ["O", 0.5606, 0.4891, 0.4785], ["Ta", 0.4721, 0.0837, 0.5255], ["O", 0.2362, 0.7368, 0.4867], ["O", 0.0817, 0.4926, 0.7947], ["O", 0.6213, 0.6154, 0.9785], ["O", 0.9982, 0.6201, 0.6077], ["O", 0.5185, 0.3515, 0.5859], ["O", 0.7462, 0.6727, 0.7105], ["Ta", 0.7484, 0.8345, 0.6954], ["O", 0.5591, 0.5483, 0.7567], ["O", 0.8462, 0.0891, 0.7942], ["O", 0.5265, 0.2303, 0.9596], ["O", 0.5464, 0.4193, 0.6699], ["O", 0.3179, 0.4619, 0.714], ["O", 0.1296, 0.6049, 0.6691], ["Ta", 0.371, 0.8596, 0.9134], ["Y", 0.6156, 0.3378, 0.519], ["Ta", 0.155, 0.3829, 0.8358], ["O", 0.6328, 0.8063, 0.7782], ["Ta", 0.1516, 0.6357, 0.9302], ["O", 0.092, 0.6127, 0.8782], ["Y", 0.6599, 0.6498, 0.5235], ["Ta", 0.4171, 0.3287, 0.6975]]}, "definitions": "The barrier for holes is the channel's valence edge less the insulator's, and that for electrons is the insulator's conduction edge less the channel's. By our own rule, the glass's valence edge passes over one filled level for every 20 anions, which in oxides usually puts it 0.2 to 0.7 eV under the highest, and with nitrogen can put it further. Its conduction edge passes over up to as many empty levels that are spread over fewer than ten atoms.", "run_times": ["r²SCAN and HSE06 on the channel's crystal in our DFT code (8 atoms): 40 s on 16 vCPUs (AMD EPYC).", "melt, quench and vibrations of the glass with PET-MAD, 6 runs (96 atoms): 1,650 to 1,811 s each on 4 vCPUs (AMD EPYC).", "r²SCAN relaxation of the glass in our DFT code, 6 runs (96 atoms): 253 to 549 s each on 16 vCPUs (AMD EPYC, Intel Xeon).", "levels of the glass in our DFT code, once with HSE06 and twice with dielectric-dependent PBE0, 6 runs (96 atoms): 205 to 773 s each on 16 vCPUs (AMD EPYC, Intel Xeon).", "melt and quench of the insulator on the channel with PET-MAD, 10 runs (219 atoms): 651 to 1,032 s each on 16 vCPUs (AMD EPYC, Intel Xeon).", "r²SCAN relaxation of the stack in our DFT code, 10 runs (219 atoms): 188 to 1,100 s each on 16 vCPUs (AMD EPYC, Intel Xeon)."]}